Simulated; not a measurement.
{"formula": "Li2AcUF8", "space_group": "I-4", "property": "band gap", "method": {"name": "HSE06, without phonons or spin–orbit coupling", "program": "dft", "known_error": "We have no test on such magnets, and in our tests on four magnetic dioxides of actinides HSE06 missed the measured gap by 0.3 eV on average."}, "notes": ["Spin–orbit coupling, which is left out, splits a partly filled f shell, and may change this gap markedly.", "The remaining notes are on the crystal's structure and ground state.", "The ground state's moments on uranium are the spins alone, without the orbital moments that spin–orbit coupling brings. The real moments on uranium, and their order, may be quite different, or they may vanish.", "r²SCAN+U can choose the wrong magnetic order, or give one to a crystal that really has none."], "caution": "The crystal's structure or ground state is in some doubt; see the notes after the results.", "structure": {"cell": {"a": 5.345, "c": 11.914}, "sites": [["Li", "2a", 0, 0, 0], ["Li", "2c", 0, 0.5, 0.25], ["Ac", "2b", 0, 0, 0.5], ["U", "2d", 0, 0.5, 0.75], ["F", "8g", 0.1388, 0.2705, 0.9188], ["F", "8g", 0.1524, 0.7711, 0.3263]], "relaxed_in": "r²SCAN+U (U = 1 eV on uranium)", "starting_structure": "a calculated one from the Alexandria database"}, "values": {"band_gap_eV": 2.91, "gap_type": "direct", "valence_top_at": "Γ", "conduction_bottom_at": "Γ", "least_direct_gap_eV": 2.91, "band_gap_with_spin_orbit_eV": null, "sizes_of_the_largest_moments_within_atomic_spheres_μB": {"U": 2.53}}, "ground_state": {"method": "r²SCAN+U", "program": "dft", "energy_above_hull_meV_per_atom": 62, "band_gap_eV": 2.14, "band_gap_with_spin_orbit_eV": 1.92, "magnetic_order": "ferromagnetic", "kind_of_order_is_decided_in_this_method": false}, "notes_on_the_results": {"notes": ["Both edges belong to the majority spin.", "HSE06 with spin–orbit coupling isn't set up here for magnets. The change that the coupling makes in r²SCAN+U would leave a gap of 2.68 eV, but what it does to this partly filled shell there needn't hold in HSE06.", "The remaining notes are on the crystal's structure and ground state.", "The magnetic order is undecided, since the lowest states are too close to rank with confidence.", "The gap depends on the order: in r²SCAN+U and on the same k-points, another state, with opposed spins and no net moment, has a gap that is 0.08 eV wider.", "An order of the f orbitals strains the crystal by up to 0.6% and shifts atoms by up to 0.04 Å, which is averaged out in the structure that is given."]}, "run_times": {"this_property": ["HSE06 single point with band energies, 2 runs (12 atoms, 45 k-points, bands at 6 k-points, spin-polarised): 3.3 to 7.8 min each on 16 vCPUs.", "PBEsol+U single point, 2 runs (12 atoms, 16 k-points, spin-polarised): 13 to 43 s each on 4 vCPUs (Intel Xeon).", "PBEsol+U search for the lowest filling of the orbitals (12 atoms, 16 k-points, spin-polarised, light settings): 64 s on 4 vCPUs (Intel Xeon).", "Together these used 3.1 vCPU-hours."]}}